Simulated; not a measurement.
{"material": "amorphous SrTiO₃", "defect": "interstitial Cu", "method": "These results are calculated by density functional theory, in the hybrid HSE06 unless a key names another functional. The film is modelled by 6 periodic cells, with no surface, which were chosen from 8 for a low energy and a wide gap. First the learned potential PET-MAD-S 1.6 quenched them from the melt at about 60 K/ps, with springs to keep hot anions from pairing. r²SCAN then aged each by keeping whichever of over 100 local disturbances lowered it, and r²SCAN+rVV10 relaxed it to zero stress. Plain r²SCAN then relaxed its atoms once more. Each site is a random hollow of a cell. The film only relaxes about the defect, and isn't melted or annealed with it, so an impurity that was there during growth may be bonded otherwise. The search can move the defect by a bond or more, and to another place at each charge. Our plane-wave PAW DFT code relaxed each charge at fixed volume and spin, first in r²SCAN (500 eV) from distorted starts and from the neighbouring charges' structures, and then in HSE06 (450 eV) from the best of those, at Γ. Spin–orbit coupling and zero-point motion are left out. Charged cells have Kumagai and Oba's correction, and vertical levels that of Gake et al., both in our own code, with the film's dielectric constants from perturbation theory in r²SCAN, at Γ in one to three of its cells.", "known_error": "In our tests, mostly on vacancies, H and main-group guests in oxides and nitrides, a site's thermodynamic level in HSE06 moved by 0.05 eV in VASP at the same structures (root mean square), by 0.2 in a cell four times as large, and by 0.2 with 60% more starts, which moved a mean of six sites by 0.1. Most hardly moved, and a few by 1 eV or more. Those starts moved HSE06's vertical levels by 0.4 eV, and formation energies in both HSE06 and r²SCAN by 0.2, apart from two sites in Si₃N₄. Where we compared them, HSE06's gaps of such cells lay from about 1.5 eV under measured ones (SiO₂ and AlN) to about 1 over (Nb₂O₅), so whether a level near an edge is in a real film's gap isn't settled.", "check_against_measurements": "In HSE06, eleven vertical levels in amorphous oxides were 0.9 eV from measured absorption, photoemission and detrapping energies (root mean square), which misses our bar of 0.6, though an absorption also has the attraction that these leave out. The error in a change was 1.2 eV, against 2.1 for predicting none. HSE06's thermodynamic levels in two silicate glasses failed against redox potentials in melts: under 80% of pairs were in order, and changes were worse than predicting none. A melt compensates each charge and these cells don't, and the errors follow the defect's charge, by about 1 eV for each unit.", "definitions": "A level is the Fermi level at which two relaxed charges are equal in energy, whatever barrier lies between them. A vertical level keeps the atoms of its first charge, and has no attraction between electron and hole. Each method's edges are its own highest filled and lowest empty levels of the same cell with nothing added. They can be tail states, and they and the film's own traps can lie on the miscoordinated atoms that a fast quench leaves. U is the level at which a charge gains an electron less that at which it loses one. It is given only at sites where every carrier is on or beside the defect, and the spin on the Cu changes in both steps with no bond between anions made or broken, so its mean needn't be the difference of the mean levels. A carrier counts as spread if under about half of it lies in a sphere of 15 atoms' volume. So small a cell can't hold a shallow, hydrogen-like state. A state with no unpaired electron is spin-restricted. Each method has its own state of each charge, which is the lowest that it found, except that one with a spread carrier has to be 0.7 eV lower to count, and one with a carrier trapped elsewhere 0.5 eV. Charges that weren't tried can be lower, as the film itself can trap further carriers. A bond is any contact within 0.45 Å of the covalent radii's sum that no third atom bridges at over 80°. Formation energies have the Fermi level at the method's own valence edge, and exchange atoms with fcc Cu. They leave out what the glass itself gained, where undoing the defect shows a gain. If the Cu held all the change, its formal valence would be the charge. An atom's spin or share is that in its Voronoi cell.", "charges_tried": ["+3", "+2", "+1", "0", "−1"], "site": "2 of 6", "place_angstrom": [1.14, 9.78, 5.16], "the_host_cells_atoms_by_number_of_bonds_in_r2scan": {"O": {"3": 7, "4": 38, "5": 17, "6": 1}, "Sr": {"6": 3, "7": 11, "8": 7}, "Ti": {"5": 13, "6": 8}}, "structure_before_relaxing_made_from_the_r2scan_host": {"lattice_angstrom": [[11.534, 0.091, -0.098], [0.096, 11.229, 0.126], [-0.103, 0.135, 11.488]], "positions_angstrom": {"O1": [8.38, 7.95, 10.13], "O2": [4.61, 2.37, 6.83], "O3": [7.2, 2.28, 3.67], "O4": [6.76, 10.89, 2.74], "O5": [7.69, 5.24, 9.97], "O6": [11.36, -0.36, 6.58], "O7": [10.7, 9.31, 10.95], "O8": [5.67, 4.85, 3.62], "O9": [4.94, 5.02, 6.46], "O10": [11.54, 4.86, 2.62], "O11": [4.14, 9.87, 1.78], "O12": [8.51, 5.2, 7.33], "O13": [3.15, 4.48, 2.19], "O14": [4.56, 5.57, 9.33], "O15": [10.23, 6.51, 8.68], "O16": [1.41, 1.75, 7.36], "O17": [5.02, 7.64, 6.05], "O18": [3.76, 7.0, 0.78], "O19": [5.46, 4.65, 0.82], "O20": [0.33, 8.1, 3.6], "O21": [6.53, 7.17, 8.21], "O22": [9.81, 6.85, 0.97], "O23": [11.4, 7.83, 6.53], "O24": [1.62, 9.09, 1.48], "O25": [8.96, 10.91, 8.82], "O26": [3.19, 9.41, 5.49], "O27": [11.47, 4.99, 6.57], "O28": [7.62, 8.98, 4.73], "O29": [4.01, 6.8, 3.72], "O30": [1.6, 4.91, 4.54], "O31": [1.08, 2.58, 1.64], "O32": [8.16, 2.4, 9.45], "O33": [10.43, 3.26, 4.6], "O34": [7.47, 1.26, 6.22], "O35": [4.3, 1.91, 1.58], "O36": [8.81, 4.68, 2.22], "O37": [8.95, 0.12, 3.73], "O38": [-1.6, 1.86, 7.68], "O39": [2.69, 11.01, 11.24], "O40": [9.75, 9.31, 2.16], "O41": [7.08, 6.46, 5.16], "O42": [8.62, 1.1, 1.15], "O43": [3.93, 11.09, 7.53], "O44": [9.85, 6.05, 4.87], "O45": [2.6, 3.55, 10.88], "O46": [1.91, 8.58, 10.61], "O47": [6.22, 7.1, 2.01], "O48": [0.29, 2.51, 9.98], "O49": [0.62, 5.16, 0.01], "O50": [7.99, 9.84, 0.37], "O51": [10.23, 3.5, 0.21], "O52": [2.38, 2.31, 4.07], "O53": [5.19, 2.52, 10.67], "O54": [3.86, 8.23, 8.31], "O55": [6.14, 9.72, 6.91], "O56": [5.38, 0.42, 4.87], "O57": [0.51, 10.89, 3.69], "O58": [8.76, 8.02, 7.04], "O59": [0.46, 11.06, 9.52], "O60": [2.68, 6.05, 7.46], "O61": [5.0, 9.24, 10.86], "O62": [0.21, 11.08, 0.99], "O63": [6.3, 0.81, 8.45], "Sr64": [5.18, 9.21, 3.76], "Sr65": [6.05, 3.64, 8.62], "Sr66": [1.92, 0.25, 5.49], "Sr67": [8.41, 7.09, 3.1], "Sr68": [1.54, 6.69, 1.9], "Sr69": [2.83, 1.34, 9.32], "Sr70": [2.33, 0.44, 1.95], "Sr71": [2.2, 6.3, 9.93], "Sr72": [10.47, 1.81, 2.69], "Sr73": [7.65, 3.33, 0.41], "Sr74": [10.14, 9.52, 5.13], "Sr75": [10.64, 9.05, 8.55], "Sr76": [5.95, 6.85, 10.92], "Sr77": [9.91, 0.92, 10.69], "Sr78": [8.11, 4.1, 5.07], "Sr79": [2.45, 3.83, 6.55], "Sr80": [1.92, 7.34, 5.42], "Sr81": [4.8, 2.63, 3.85], "Sr82": [10.02, 4.0, 8.96], "Sr83": [5.58, 0.08, 0.41], "Sr84": [6.84, 9.65, 9.26], "Ti85": [10.31, 6.44, 6.81], "Ti86": [1.03, 10.15, 11.15], "Ti87": [4.27, 9.33, 6.96], "Ti88": [4.43, 6.47, 7.77], "Ti89": [-0.35, 4.73, 4.76], "Ti90": [0.15, 9.56, 2.52], "Ti91": [4.87, 5.97, 2.19], "Ti92": [7.12, 8.12, 6.22], "Ti93": [3.61, 8.89, 0.33], "Ti94": [4.18, 3.4, 11.87], "Ti95": [9.34, 8.48, 0.13], "Ti96": [5.41, 0.78, 6.79], "Ti97": [8.18, 6.44, 8.71], "Ti98": [11.46, 0.96, 7.76], "Ti99": [0.76, 3.48, 11.42], "Ti100": [7.25, 0.69, 4.36], "Ti101": [10.25, 5.04, 1.25], "Ti102": [8.2, 1.19, 8.06], "Ti103": [8.43, 10.74, 2.06], "Ti104": [5.31, 6.03, 5.0], "Ti105": [1.8, 3.7, 3.04], "Cu106": [1.14, 9.78, 5.16]}}, "gap_in_hse06_ev": 5.0, "gap_in_r2scan_ev": 3.65, "levels": [{"charges": "+3/+2", "above_valence_edge_in_hse06_ev": 0.66, "below_conduction_edge_in_hse06_ev": 4.34, "above_valence_edge_in_r2scan_ev": 0.34}, {"charges": "+2/+1", "above_valence_edge_in_hse06_ev": 2.25, "below_conduction_edge_in_hse06_ev": 2.75, "above_valence_edge_in_r2scan_ev": 1.48}, {"charges": "+1/0", "above_valence_edge_in_hse06_ev": 4.0, "below_conduction_edge_in_hse06_ev": 1.0, "above_valence_edge_in_r2scan_ev": 3.4, "notes_on_hse06": ["Here a carrier lies mainly on the film's atoms beyond the defect's first neighbours at charge 0, in a trap that the film has anyway or that the defect made."]}, {"charges": "0/−1", "above_valence_edge_in_hse06_ev": 4.35, "below_conduction_edge_in_hse06_ev": 0.66, "above_valence_edge_in_r2scan_ev": 3.65, "notes_on_hse06": ["Here a carrier lies mainly on the film's atoms beyond the defect's first neighbours at charge 0 and −1, in a trap that the film has anyway or that the defect made."]}], "vertical_levels": [{"from_charge": "+3", "to_charge": "+2", "above_valence_edge_in_hse06_ev": 2.13, "below_conduction_edge_in_hse06_ev": 2.87}, {"from_charge": "+2", "to_charge": "+3", "above_valence_edge_in_hse06_ev": -0.62, "below_conduction_edge_in_hse06_ev": 5.62, "notes_on_hse06": ["Here it lies within the valence band."]}, {"from_charge": "+2", "to_charge": "+1", "above_valence_edge_in_hse06_ev": 3.63, "below_conduction_edge_in_hse06_ev": 1.37}, {"from_charge": "+1", "to_charge": "+2", "above_valence_edge_in_hse06_ev": 0.64, "below_conduction_edge_in_hse06_ev": 4.36}], "u_by_charge_in_hse06_ev": {"+2": 1.59}, "states_in_hse06": [{"charge": "+3", "unpaired_electrons": 0, "carriers": "on or beside the defect", "lowest_of_the_charges_tried_at_fermi_levels": "below 0.66 eV", "formation_energy_in_r2scan_ev": -2.23, "correction_included_in_hse06_ev": 1.26, "bonds_of_the_added_Cu": "O at 1.78, O at 1.81, O at 1.86, O at 1.89 Å", "other_minima": [{"uncorrected_energy_over_this_in_hse06_ev": 0.45, "unpaired_electrons": 2}], "unpaired_electrons_tried_in_either_method": [0, 2], "starts": {"HSE06": 3, "r²SCAN": 18}, "largest_force_ev_per_angstrom": 0.034, "relaxed_positions_of_atoms_that_moved_over_0.15_angstrom": {"O2": [4.64, 2.24, 6.74], "O6": [11.58, -0.52, 6.36], "O7": [10.53, 9.62, 10.96], "O12": [8.61, 5.32, 7.14], "O14": [4.68, 5.45, 9.38], "O15": [10.25, 6.54, 8.5], "O17": [4.91, 7.58, 6.15], "O18": [3.68, 7.14, 0.73], "O20": [0.51, 8.23, 3.82], "O23": [11.29, 8.11, 6.25], "O24": [1.26, 8.97, 1.29], "O25": [9.01, 10.82, 8.59], "O26": [3.02, 9.29, 5.78], "O27": [11.47, 5.25, 6.47], "O28": [7.41, 9.05, 4.86], "O32": [8.34, 2.39, 9.3], "O34": [7.53, 0.9, 6.12], "O38": [-1.5, 1.68, 7.45], "O39": [2.57, 10.72, 11.22], "O42": [8.44, 1.05, 1.02], "O46": [1.36, 8.45, 10.09], "O50": [7.93, 9.68, 0.45], "O54": [3.92, 8.09, 8.52], "O55": [6.03, 9.67, 7.02], "O57": [0.73, 10.63, 3.96], "O60": [2.72, 5.9, 7.65], "O61": [5.1, 9.38, 10.98], "O62": [-0.08, 11.25, 1.53], "Sr66": [2.34, 0.37, 5.54], "Sr67": [8.38, 7.27, 3.14], "Sr68": [1.67, 6.74, 2.12], "Sr69": [2.66, 1.28, 9.44], "Sr71": [2.3, 6.2, 10.08], "Sr72": [10.24, 2.04, 2.61], "Sr73": [7.7, 3.41, 0.28], "Sr74": [9.26, 10.2, 5.91], "Sr75": [10.72, 8.88, 8.61], "Sr78": [8.06, 4.24, 4.81], "Sr80": [2.0, 7.06, 5.67], "Sr82": [10.18, 3.97, 8.6], "Sr83": [5.69, 0.22, 0.48], "Ti85": [10.15, 6.54, 6.62], "Ti86": [0.93, 9.84, 10.95], "Ti87": [4.18, 9.23, 7.17], "Ti88": [4.47, 6.36, 7.87], "Ti90": [0.0, 9.69, 2.45], "Ti92": [6.97, 8.05, 6.3], "Ti93": [3.74, 9.03, 0.42], "Ti98": [11.53, 0.81, 7.6], "Ti100": [7.11, 0.65, 4.23], "Cu106": [0.36, 9.35, 5.2]}}, {"charge": "+2", "unpaired_electrons": 1, "carriers": "on or beside the defect", "lowest_of_the_charges_tried_at_fermi_levels": "above 0.66 eV and below 2.25 eV", "formation_energy_in_r2scan_ev": -1.89, "correction_included_in_hse06_ev": 0.71, "bonds_of_the_added_Cu": "O at 1.95, O at 1.96, O at 1.99, O at 2.00 Å", "atoms_with_most_spin": [{"atom": "Cu106", "spin": 0.65}, {"atom": "O20", "spin": 0.11, "from_the_added_atom_angstrom": 2.0, "bonds": "Cu at 1.95, Ti at 1.97, Sr at 2.47, Sr at 2.61, Sr at 2.86 Å"}, {"atom": "O24", "spin": 0.1, "from_the_added_atom_angstrom": 2.0, "bonds": "Ti at 1.95, Cu at 1.96, Ti at 2.19, Ti at 2.21, Sr at 2.45, Sr at 2.93 Å"}], "other_minima": [{"uncorrected_energy_over_this_in_hse06_ev": 0.2, "unpaired_electrons": 1}], "unpaired_electrons_tried_in_either_method": [1], "starts": {"HSE06": 3, "r²SCAN": 12}, "largest_force_ev_per_angstrom": 0.013, "relaxed_positions_of_atoms_that_moved_over_0.15_angstrom": {"O2": [4.57, 2.41, 7.02], "O11": [4.01, 9.79, 2.0], "O14": [4.59, 5.73, 9.37], "O20": [0.84, 8.39, 3.66], "O25": [8.84, 10.88, 8.95], "O26": [3.26, 9.43, 5.08], "O28": [7.75, 8.85, 4.69], "O34": [7.43, 1.4, 6.29], "O38": [-1.61, 1.77, 7.8], "O40": [9.93, 9.36, 2.45], "O43": [3.92, 11.08, 7.29], "O50": [8.04, 9.55, 0.71], "O54": [3.91, 8.38, 8.09], "O55": [6.18, 9.69, 6.77], "O57": [0.5, 11.1, 3.58], "Sr64": [5.51, 9.1, 3.66], "Sr68": [1.39, 6.67, 1.79], "Sr69": [2.99, 1.27, 9.21], "Sr70": [2.32, 0.64, 1.82], "Sr72": [10.33, 1.96, 2.73], "Sr78": [8.11, 4.07, 5.22], "Sr80": [1.92, 7.27, 5.57], "Sr84": [6.7, 9.59, 9.17], "Ti87": [4.35, 9.36, 6.68], "Ti90": [0.15, 9.78, 2.45], "Cu106": [2.6, 9.1, 3.22]}}, {"charge": "+1", "unpaired_electrons": 0, "carriers": "on or beside the defect", "lowest_of_the_charges_tried_at_fermi_levels": "above 2.25 eV and below 4.00 eV", "formation_energy_in_r2scan_ev": -0.41, "correction_included_in_hse06_ev": 0.26, "bonds_of_the_added_Cu": "O at 1.91, O at 2.01, O at 2.38 Å", "unpaired_electrons_tried_in_either_method": [0, 2], "starts": {"HSE06": 2, "r²SCAN": 14}, "largest_force_ev_per_angstrom": 0.042, "relaxed_positions_of_atoms_that_moved_over_0.15_angstrom": {"O24": [1.74, 9.12, 1.63], "O26": [3.17, 9.39, 5.26], "O43": [3.93, 11.08, 7.34], "O54": [3.84, 8.31, 8.16], "Sr64": [5.45, 9.16, 3.65], "Sr69": [2.94, 1.27, 9.25], "Sr80": [1.83, 7.24, 5.56], "Ti87": [4.3, 9.33, 6.79], "Cu106": [2.61, 9.15, 3.44]}}, {"charge": "0", "unpaired_electrons": 1, "carriers": "some trapped elsewhere in the film", "lowest_of_the_charges_tried_at_fermi_levels": "above 4.00 eV and below 4.35 eV", "formation_energy_in_r2scan_ev": 2.99, "bonds_of_the_added_Cu": "O at 2.01, O at 2.06, O at 2.17 Å", "atoms_with_most_spin": [{"atom": "Ti91", "spin": 0.82, "from_the_added_atom_angstrom": 4.1, "bonds": "O at 1.83, O at 2.04, O at 2.06, O at 2.11, O at 2.20, O at 2.26 Å"}], "other_minima": [{"uncorrected_energy_over_this_in_hse06_ev": 0.09, "unpaired_electrons": 1}, {"uncorrected_energy_over_this_in_hse06_ev": 0.25, "unpaired_electrons": 1}, {"uncorrected_energy_over_this_in_hse06_ev": 0.31, "unpaired_electrons": 1}], "unpaired_electrons_tried_in_either_method": [1], "starts": {"HSE06": 5, "r²SCAN": 19}, "largest_force_ev_per_angstrom": 0.03, "relaxed_positions_of_atoms_that_moved_over_0.15_angstrom": {"O8": [5.68, 4.73, 3.78], "O11": [3.94, 9.75, 1.96], "O20": [0.67, 8.3, 3.63], "O24": [1.53, 8.98, 1.3], "O29": [3.91, 6.77, 3.86], "O46": [1.99, 8.63, 10.47], "O50": [8.03, 9.73, 0.48], "O53": [5.09, 2.43, 10.57], "O57": [0.53, 11.0, 3.58], "Sr64": [5.45, 9.09, 3.65], "Sr70": [2.29, 0.58, 1.85], "Sr80": [1.88, 7.24, 5.61], "Cu106": [2.66, 9.15, 3.46]}}, {"charge": "−1", "unpaired_electrons": 2, "carriers": "some trapped elsewhere in the film", "lowest_of_the_charges_tried_at_fermi_levels": "above 4.35 eV", "formation_energy_in_r2scan_ev": 6.64, "correction_included_in_hse06_ev": -0.03, "bonds_of_the_added_Cu": "O at 1.95, O at 2.09, O at 2.16 Å", "atoms_with_most_spin": [{"atom": "Ti86", "spin": 0.82, "from_the_added_atom_angstrom": 4.2, "bonds": "O at 1.89, O at 2.00, O at 2.05, O at 2.06, O at 2.09, O at 2.19 Å"}, {"atom": "Ti91", "spin": 0.81, "from_the_added_atom_angstrom": 4.1, "bonds": "O at 1.83, O at 2.03, O at 2.08, O at 2.11, O at 2.19, O at 2.23 Å"}], "other_minima": [{"uncorrected_energy_over_this_in_hse06_ev": 0.13, "unpaired_electrons": 2}, {"uncorrected_energy_over_this_in_hse06_ev": 0.74, "unpaired_electrons": 0}, {"uncorrected_energy_over_this_in_hse06_ev": 0.83, "unpaired_electrons": 0}], "unpaired_electrons_tried_in_either_method": [0, 2], "starts": {"HSE06": 6, "r²SCAN": 20}, "largest_force_ev_per_angstrom": 0.022, "relaxed_positions_of_atoms_that_moved_over_0.15_angstrom": {"O2": [4.76, 2.39, 6.66], "O8": [5.68, 4.73, 3.79], "O11": [4.08, 9.8, 1.92], "O26": [3.11, 9.37, 5.32], "O29": [3.91, 6.78, 3.84], "O39": [2.85, 10.98, 11.25], "O43": [3.93, 11.12, 7.33], "O53": [5.09, 2.47, 10.56], "O54": [3.85, 8.35, 8.19], "Sr64": [5.51, 9.09, 3.61], "Sr70": [2.29, 0.53, 1.81], "Sr80": [1.83, 7.25, 5.57], "Ti87": [4.29, 9.34, 6.81], "Cu106": [2.74, 9.22, 3.42]}}]}